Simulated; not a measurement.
{"formula": "NaPrO2", "space_group": "I4_1/amd", "property": "point defect", "of": {"defect": "O vacancy"}, "method": {"name": "r²SCAN supercell at one k-point, searched from several starting structures in PBEsol, corrected for its size, and set against HSE06's band edges", "program": "VASP 6.6.1, with our DFT code for the band edges and the permittivity, and pydefect 0.10.1 for the correction", "known_error": "Seven anion vacancies' levels were 0.6 eV from measured ones on average; formation energies were 0.5 eV off for Schottky and Frenkel pairs, nearly all in halides, and a like calculation of neutral oxygen vacancies was 0.8 eV off."}, "notes": ["Charges from +2 to 0 were calculated, in a supercell of 64 atoms whose images lie 9.6 Å apart. There, at one mean-value k-point, away from Γ, VASP relaxed six defect structures with PBEsol, and then, with r²SCAN, the best at each charge that the defect held. A relaxation stops, often at its first step in the second functional, once it is predicted to gain under 4 meV more in the first or 8 meV in the second, and that gain is counted. One that runs out of steps may have up to 50 meV left. The size correction (after Kumagai and Oba) uses a static permittivity of 14 to 27 by axis.", "Aligned by the mean electrostatic potential, HSE06's valence-band top lies 0.74 eV below r²SCAN's, and its conduction-band bottom 0.11 eV above r²SCAN's, whose gap is 3.89 eV with the supercell's settings. The 4f electrons of Pr are held in the core, so any band edge, level or trapping that they would bring is left out. Unless it is said below, a deep level stays put while those edges move, so its depth changes by that edge's shift.", "The competing phases have Pr only as trivalent, so a real phase with another valence could raise the defect's least cost.", "The remaining notes are on the crystal's structure and ground state.", "Pr is calculated as trivalent, with its 4f electrons held in the core, so their moment and levels are left out. Its PAW file is pslibrary's, regenerated with an added f projector that was set by agreement with VASP.", "Pr's filled 4f level can really lie above the anions' bands, and narrow the gap greatly.", "The gap in r²SCAN is usually too narrow, unless a real 4f level lies inside it."], "caution": "Some of these results are doubtful; see the notes after them.", "values": {"host_band_gap_eV": 4.74, "stable_charges": [2, 1, 0], "further_charges_may_be_stable": true, "transition_levels": [{"charges": "+2/+1", "above_valence_band_eV": 2.36, "below_conduction_band_eV": 2.38}, {"charges": "+1/0", "above_valence_band_eV": 3.69, "below_conduction_band_eV": 1.05}], "formation_energy_with_fermi_level_at_valence_band_top_eV": {"+2": -4.38, "+1": -2.02, "0": 1.67}, "formation_energy_with_fermi_level_in_mid_gap_eV": 0.35, "growth_for_these_energies": {"favours_the_defect": "most", "chemical_potentials_from_elements_at_0_K_eV": {"O": -4.78}, "in_equilibrium_with": ["elemental Na", "solid Pr₂O₃ from the Materials Project"]}, "opposite_growth": {"chemical_potentials_from_elements_at_0_K_eV": {"O": -1.1}, "in_equilibrium_with": ["O₂ gas at 1000 K and 1 bar"], "adds_to_formation_energy_eV": 3.68}, "unpaired_electrons": {"+2": 0, "+1": 1, "0": 0}, "capture_of_a_carrier": {"charge_before": 2, "captures": "electron", "zero_phonon_line_eV": 2.38, "relaxation_energy_eV": 0.86, "mean_phonon_energy_meV": 45, "huang_rhys_factor": 19.2, "classical_barrier_to_nonradiative_capture_eV": 0.68, "emission_peak_if_radiative_eV": 1.52, "emission_width_at_300_K_eV": 0.55}}, "structure": {"origin_choice": 2, "cell": {"a": 4.784, "c": 11.135}, "sites": [["Na", "4a", 0, 0.75, 0.125], ["Pr", "4b", 0, 0.25, 0.375], ["O", "8e", 0, 0.25, 0.156]], "relaxed_in": "r²SCAN", "starting_structure": "a calculated one from the Materials Project"}, "ground_state": {"method": "r²SCAN", "program": "our DFT code", "energy_above_hull_meV_per_atom": 0, "magnetic_order_without_4f_moments": "none"}, "notes_on_the_results": {"notes": ["At a charge of +2, its 2 nearest Na (at first 2.42 Å away) move about 0.3 Å outwards, and its 3 nearest Pr (at first 2.42 Å away) move about 0.2 Å outwards. At a charge of +1, with one unpaired electron and 62% of the atoms' spin on three Pr and one O, its 2 nearest Na (at first 2.42 Å away) move about 0.15 Å outwards, and its 3 nearest Pr (at first 2.42 Å away) move about 0.1 Å outwards. At a charge of 0, its 2 nearest Na (at first 2.42 Å away) move about 0.05 Å outwards, and its 3 nearest Pr (at first 2.42 Å away) move about 0.1 Å outwards.", "At a charge of +2 the defect can capture an electron from the conduction-band bottom, which frees 2.38 eV. The atoms then move, by 2.3 amu^½ Å in mass-weighted distance, and give 0.86 eV to phonons, so the emission peaks at 1.52 eV. Of that relaxation, 0.44 eV is the correction for the cell's size, mostly for the ions' polarisation beyond it. The motion and its forces are only those within the cell. By the forces that set off that motion, the phonons' mean energy is 45 meV, and so the Huang–Rhys factor is 19. That makes the band 0.46 eV wide at half its height in the cold, and 0.55 eV at 300 K. The two states' parabolas cross 0.68 eV up, which is the classical barrier to capture without light. Any error in HSE06's gap passes into these energies. Stiff modes rule the phonons' mean energy, so the Huang–Rhys factor is a lower bound. In our tests in GaN, this method's emission peaks were 0.15 to 0.9 eV too low.", "No run was made at a negative charge, since the search stops where PBEsol shows no level of the defect's own for more electrons, so such a state isn't ruled out.", "O₂ is taken as no richer than at 1000 K and 1 bar, and all else is at 0 K. With the Fermi level less than 2.19 eV above the valence-band top its energy is below zero, so it would form until it had pushed the Fermi level back.", "HSE06 often makes so wide a gap too narrow, by a few tenths of an eV or, in the widest, by over 2 eV, so levels may lie further from one edge or both than is given, and one just inside the true gap may be missed. The edges' error also passes into the formation energies of charged states, and of those with a shallow or localised carrier.", "The remaining notes are on the crystal's structure and ground state.", "Learned potentials relaxed some other structures of this formula and put them higher, and DFT didn't calculate them, so one may still be lower."]}, "run_times": {"this_property": ["Our DFT code, r²SCAN single point (8 atoms, 75 k-points): 6 s on 4 vCPUs (Intel Xeon).", "Our DFT code, HSE06 single point with band energies (8 atoms, 75 k-points, bands at 2 k-points): 24 s on 16 vCPUs (AMD EPYC).", "Our DFT code, r²SCAN single point with band energies (8 atoms, 147 k-points, bands at 4 k-points): 8 s on 4 vCPUs (Intel Xeon).", "Our DFT code, r²SCAN DFPT Γ-point phonons, permittivity and Born charges with their ground state (8 atoms, 75 k-points, 144-point k-mesh for the field's response in a reduced basis, 384-point k-mesh for the sum of the electric susceptibility): 3.3 min on 4 vCPUs (AMD EPYC).", "pydefect, finite-size charge corrections, 8 runs: 1 to 2 s each on 4 vCPUs (AMD EPYC), summing to 14 s.", "Its runs, timed or not, include those on the perfect crystal, and any on an element, but not those behind its hull of competing phases."]}}